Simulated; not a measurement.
{"molecule": "WOCl4", "what": "The cross section and rate for the ionisation of tetrachlorooxotungsten by electrons, with its polarisability, in the gas", "formula": "Cl4OW", "about": "Each species is calculated as one molecule in vacuum, in its lowest form found. Molecules are chosen to fill series, and some have never been made.", "series": ["The ions of MOCl4, in the gas", "The ions of W(O)X4, in the gas", "The ions of WOClₙ, in the gas"], "method": {"structure": "The lowest form found of the neutral, a singlet, from starts that the learned potential OrbMol-v2 proposed. It was relaxed in ωB97X-D3(BJ), in PySCF.", "cross_section": "The binary-encounter-Bethe (BEB) model of Kim and Rudd (Phys. Rev. A 50, 3954), a formula with no fitted constant, on the binding and kinetic energies of Hartree–Fock orbitals from PySCF 2.15.1. Those are in def2-TZVP. The level with the largest share (88%) of the orbital that ωB97X-D3(BJ)'s ion lacks is moved to ωB97M-V's vertical ionisation energy, as is any that lies above that, and the others keep Hartree–Fock's energies, which are often too deep. The rates depend strongly on those levels, so they're rougher than the peak. It's the total over all the ions that a collision gives, but leaves out excitation followed by autoionisation. Orbitals of like energies are listed together. Atoms beyond Ne have that basis uncontracted, and SBKJC core potentials, after Huo and Kim (Chem. Phys. Lett. 319, 576). Ionisation from those cores is left out.", "on_G₀W₀'s_levels": "The same sum, on ωB97X-D3(BJ)'s orbitals in that basis, with their binding energies from PySCF's G₀W₀ (density-fitted, by analytic continuation), and with no level moved. Each estimates a band of the photoelectron spectrum, without spin–orbit coupling, though beyond about 20 eV a real band often breaks up into satellites. Levels that DFT puts deeper than 40 eV only keep DFT's energies, and are marked so. A level's make-up is Löwdin's, in the free atoms' orbitals.", "dipole_and_polarisability": "ωB97M-V without its VV10 term, in PySCF, with all electrons in x2c-TZVPPall and diffuse functions. The polarisability is the electronic part alone, from the dipole in small static fields."}, "checks_against_measurements": ["On 1 measured peak cross section of a transition metal's compound, BEB on Hartree–Fock's levels is off by 0.30 Å² (2.0%), but that is too few to judge. BEB on G₀W₀'s levels is off by 9.7%.", "The rates, and the cross sections away from the peak, aren't checked.", "On 23 measured first photoelectron bands of transition metals' compounds (mostly closed shells), G₀W₀ is off by a mean of 0.25 eV (2.6%) and at most 0.7 eV, which passes the limit of 5% that was set beforehand. Their deeper levels aren't checked.", "On 16 measured polarisabilities (of hydrides, halides, three metallocenes and OsO4), ωB97M-V is off by a mean of 0.31 Å³ (3.6%), which passes the limit of 6% that was set beforehand, as do its trends. It had no case like this one, so this counts as unchecked."], "vertical_ionisation_energy_eV": {"ωB97M-V": 11.24, "PBE0-D3(BJ)": 10.79, "r²SCAN-D4": 10.51, "B2GP-PLYP-D3(BJ)": 10.86, "CCSD(T)": 11.04}, "Hartree–Fock_orbitals_[binding_eV,kinetic_eV,electrons]": [[12.1, 26.8, 2, "moved to the ionisation energy"], [13.0, 25.9, 6], [13.4, 28.2, 4], [14.3, 24.2, 2], [14.9, 27.7, 4], [16.0, 21.3, 2], [16.7, 28.2, 4], [17.5, 46.6, 4], [18.0, 60.4, 2], [30.1, 16.1, 6], [31.0, 14.6, 2], [36.2, 82.7, 2], [59.7, 50.2, 6], [100.1, 37.0, 2], [562.6, 794.7, 2]], "BEB_cross_section_Å²": {"12 eV": 0.0822, "15 eV": 1.16, "20 eV": 4.84, "30 eV": 10.3, "50 eV": 15.0, "70 eV": 16.1, "100 eV": 15.8, "200 eV": 12.7, "500 eV": 7.48, "1000 eV": 4.55}, "its_peak": {"eV": 78, "Å²": 16.1}, "BEB_rate_coefficient_for_Maxwellian_electrons_m³_per_s": {"kT = 2 eV": {"value": 1.7e-16, "with_the_methods'_highest_and_lowest_ionisation_energies": [1.7e-16, 2e-16]}, "kT = 3 eV": {"value": 1.9e-15, "with_the_methods'_highest_and_lowest_ionisation_energies": [1.9e-15, 2.1e-15]}, "kT = 5 eV": {"value": 1.6e-14, "with_the_methods'_highest_and_lowest_ionisation_energies": [1.6e-14, 1.7e-14]}, "kT = 10 eV": {"value": 9.9e-14, "with_the_methods'_highest_and_lowest_ionisation_energies": [9.9e-14, 1e-13]}}, "on_G₀W₀'s_levels": {"G₀W₀_levels_[binding_eV,kinetic_eV,electrons,make-up]": [[11.2, 27.1, 2, "100% Cl 3p"], [11.9, 26.3, 6, "97% Cl 3p"], [12.3, 29.6, 4, "88% Cl 3p"], [13.1, 26.3, 2, "88% Cl 3p"], [13.6, 28.6, 4, "85% Cl 3p"], [14.5, 22.5, 2, "70% Cl 3p, 29% W 5d"], [15.0, 29.9, 2, "61% Cl 3p, 31% W 5d"], [15.1, 35.2, 2, "59% Cl 3p, 24% O 2p"], [15.5, 46.4, 4, "48% O 2p, 36% W 5d"], [15.6, 51.6, 2, "40% O 2p, 25% W 5d"], [25.3, 16.2, 6, "93% Cl 3s"], [26.0, 14.8, 2, "80% Cl 3s"], [30.0, 84.0, 2, "80% O 2s"], [53.4, 50.1, 6, "97% W 5p", "DFT's"], [89.2, 37.4, 2, "97% W 5s", "DFT's"], [525.7, 793.9, 2, "100% O 1s", "DFT's"]], "BEB_cross_section_Å²": {"12 eV": 0.107, "15 eV": 2.12, "20 eV": 6.79, "30 eV": 13.0, "50 eV": 18.0, "70 eV": 19.0, "100 eV": 18.4, "200 eV": 14.5, "500 eV": 8.49, "1000 eV": 5.13}, "its_peak": {"eV": 73, "Å²": 19.0}, "BEB_rate_coefficient_for_Maxwellian_electrons_m³_per_s": {"kT = 2 eV": 2.8e-16, "kT = 3 eV": 3e-15, "kT = 5 eV": 2.3e-14, "kT = 10 eV": 1.3e-13}, "agreement": "Its first level, at 11.18 eV, is 1% below ωB97M-V's vertical ionisation energy. Its peak is 18% above that on Hartree–Fock's levels, and its rate at kT = 3 eV is 54% above theirs."}, "in_ωB97M-V": {"dipole_moment_D": 0.49, "mean_polarisability_Å³": 15.6}, "atoms_in_ωB97X-D3(BJ)_Å": "W 0.000 0.000 0.000; O -0.675 -0.719 1.335; Cl -1.788 0.537 -1.310; Cl 0.368 -1.733 -1.437; Cl 2.242 -0.048 0.415; Cl 0.084 2.212 0.550", "run_times": ["ωB97X-D3(BJ) relaxations of a neutral species, with its vibrations, and its single points in four functionals and with spin–orbit coupling, and its ions at that structure, its Hartree–Fock orbitals and its dipole in small fields, in PySCF (6 atoms): 1,212 s on 8 vCPUs (AMD EPYC).", "ωB97X-D3(BJ) single points of a neutral and its cation, with the neutral's Hartree–Fock orbitals and G0W0 levels, in PySCF (6 atoms): 110 s on 8 vCPUs (Intel Xeon)."]}